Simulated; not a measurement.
{"formula": "La2Pd5Zn5", "space_group": "Pmmm", "property": "orbital make-up of the electronic states", "method": {"name": "r²SCAN, with Löwdin's projections of the states", "program": "our DFT code", "known_error": "In our tests on 61 crystals, our DFT code and VASP agreed within 0.05 eV on a centre and 1 point on a share nine times in ten, but another choice of orbitals often changes a share by 10 to 60% of itself, and typically moves a centre by 0.1 eV, or by 0.3 for an early metal's d and 0.7 for a metal's p."}, "notes": ["Our DFT code projects the states on free atoms' orbitals, made orthogonal by Löwdin's method, and our own script averages over energy, so counts and shares are approximate.", "A shell's centre is the mean energy of the middle 80% of its filled states, over all its element's atoms, and its marks are the means around their 10% and 90% points. Its count includes its share of the bonds, so a formally empty shell has one too.", "In our tests against measurement (in arXiv:1505.05245 and arXiv:2007.11150), r²SCAN put the d states of Zn and Cd 1.6 to 3.2 eV too high.", "Energies are from the Fermi level, and states are counted down to −12 eV, or −17 for La 5d and Zn 3d. A shell may have gaps between its marks, so its centre is a mean and needn't be a level. Weight in a distant band can pull a mark far out, and the centre too.", "Densities of states are of both spins, and are converged to about 5%, except beside narrow peaks and in dips. Those at the Fermi level are averaged over about 0.1 eV, so beside a steep edge they take in its tail.", "The d shell of La is wide enough to take in part of the neighbours' states, so its weight in the filled states and at the Fermi level can be too high.", "The f shell of La is empty in the free atom, so its count is mixed in from other states, and its weight in the filled states and at the Fermi level depends much on the projection."], "caution": "Some of these results are doubtful; see the notes after them.", "structure": {"cell": {"a": 4.315, "b": 5.33, "c": 9.434}, "sites": [["La", "1a", 0, 0, 0], ["La", "1g", 0, 0.5, 0.5], ["Pd", "1d", 0.5, 0, 0.5], ["Pd", "2q", 0, 0, 0.317], ["Pd", "2r", 0, 0.5, 0.1663], ["Zn", "1f", 0.5, 0.5, 0], ["Zn", "4v", 0.5, 0.2499, 0.2526]], "relaxed_in": "r²SCAN", "starting_structure": "a calculated one from the Alexandria database"}, "values": {"filled_shells": {"La 5d": {"electrons_per_atom": 2.3, "centre_eV": -2.57, "lower_mark_eV": -5.9, "upper_mark_eV": -0.2}, "La 4f": {"electrons_per_atom": 0.2, "centre_eV": -2.43, "lower_mark_eV": -4.8, "upper_mark_eV": -0.3}, "Pd 4d": {"electrons_per_atom": 9.4, "centre_eV": -3.2, "lower_mark_eV": -4.7, "upper_mark_eV": -1.9}, "Zn 3d": {"electrons_per_atom": 10.0, "centre_eV": -7.46, "lower_mark_eV": -7.8, "upper_mark_eV": -7.0}}, "states_at_the_fermi_level_per_eV_per_atom": 0.55, "mean_states_per_eV_per_atom_in_ranges_from_the_fermi_level": {"−1.5 to 0 eV": 0.39, "−0.3 to 0 eV": 0.45, "0 to 0.3 eV": 0.65, "0 to 1.5 eV": 0.53}, "shares_at_the_fermi_level_percent": {"La 5d": 38, "Pd 4d": 16, "La 4f": 3, "Zn 3d": 1, "the rest": 42}, "states_at_the_fermi_level_per_eV_per_atom_of_its_element": {"La 5d": 1.25, "La 4f": 0.087, "Pd 4d": 0.21, "Zn 3d": 0.013}}, "ground_state": {"method": "r²SCAN", "program": "our DFT code", "energy_above_hull_meV_per_atom": 13, "magnetic_order": "none"}, "notes_on_the_results": {"notes": ["Within 1.5 eV of the Fermi level the density of states, per eV and atom and averaged over about 0.1 eV, is highest (0.67) at +0.30 eV. Within 1.5 eV of the Fermi level it is lowest (0.25) at −0.80 eV.", "The rest of the states lies in shells that aren't named, such as most elements' outer s, or in no orbital, as between the atoms. At the Fermi level it is so large that the named shells are a poor description. Most metals' empty p shells aren't projected on, so their neighbours' counts and shares take in part of that weight."]}, "run_times": {"this_property": ["Our DFT code, r²SCAN single point with density of states (12 atoms, 224 k-points, 1,365-point k-mesh for the density of states): 34 s on 16 vCPUs (AMD EPYC)."]}}